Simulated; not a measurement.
{"formula": "Ca4BiS2", "space_group": "Cmcm", "property": "Bader charges", "method": {"name": "r²SCAN+rVV10, with Bader's analysis of the density", "program": "our DFT code", "known_error": "In our tests on over 100 crystals, our DFT code's and VASP's mean charges of an element differed by 0.01 e in the median, and by about 0.3 e at most, in perchlorates, where our DFT code's match a calculation with all the electrons."}, "notes": ["Sites are numbered by element in the order of the structure's list, and are given only where an element's atoms differ by 0.05 e or more.", "A Bader charge is not an oxidation state: in a salt it's usually smaller, and in an alloy it also counts how the atoms share the space.", "Our own script averages the atoms' charges, and gives any maximum of the density on a bond between two like atoms of a non-metal or metalloid to those atoms.", "The values leave out spin–orbit coupling.", "The remaining notes are on the crystal's structure and ground state.", "Without spin–orbit coupling, the gap in r²SCAN+rVV10 of a compound of Pb, Bi or Po can be far wider than the real one, as it is in PbTe and Bi₂Te₃.", "r²SCAN+rVV10 can choose the wrong magnetic order, or give one to a crystal that really has none."], "caution": "The crystal's structure or ground state is in some doubt; see the notes after the results.", "values": {"mean_charges_e": {"Ca": 1.39, "Bi": -2.04, "S": -1.59}, "charges_of_unlike_sites_e": {"Ca1": 1.5, "Ca2": 1.34, "Ca3": 1.36}, "mean_basin_volumes_Å3": {"Ca": 15.5, "Bi": 55.8, "S": 34.6}, "electrons_outside_the_atoms_per_formula_unit": 0.34}, "structure": {"cell": {"a": 4.236, "b": 13.326, "c": 13.654}, "sites": [["Ca", "4a", 0, 0, 0], ["Ca", "4c", 0, 0.4337, 0.25], ["Ca", "8f", 0, 0.2661, 0.6199], ["Bi", "4c", 0, 0.1096, 0.25], ["S", "8f", 0, 0.367, 0.0554]], "relaxed_in": "r²SCAN+rVV10", "starting_structure": "a calculated one from the Alexandria database"}, "ground_state": {"method": "r²SCAN+rVV10", "program": "our DFT code", "energy_above_hull_meV_per_atom": 78, "magnetic_order": "antiferromagnetic"}, "notes_on_the_results": {"notes": ["The density has maxima away from the nuclei, whose 0.34 electrons per formula unit belong to no atom.", "The basins leave out 3% of the cell, where the density is under 0.001 electrons per bohr³ or belongs to no atom.", "The remaining notes are on the crystal's structure and ground state.", "The ground state's band edges weren't searched for again with spin–orbit coupling, so its gap with that may be too wide."]}, "run_times": {"this_property": ["Our DFT code, r²SCAN+rVV10 single point with Bader charges (28 atoms, 120 k-points, spin-polarised): 46 s on 16 vCPUs (AMD EPYC)."]}}